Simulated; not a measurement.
{"formula": "NiFeO(PO4)", "space_group": "Pnma", "property": "altermagnetism and spin splitting", "method": {"name": "r²SCAN+U (U = 2.4 eV on Ni and 2.5 eV on Fe)", "program": "dft", "known_error": "Its classing of a given order agreed with a second analysis for all 137 antiferromagnets in our tests, and r²SCAN overstated the largest splitting by 40% in the one metal that we set against photoemission (Yang et al., arXiv:2405.12575)."}, "notes": ["These values belong to the calculated collinear order, which may well not be the real one, and another order would have others.", "A mean splitting is over a k-mesh with points where symmetry allows no splitting, which in our tests made it typically 5% too low, and can hide most of a small one.", "The remaining notes are on the crystal's structure and ground state.", "In our tests on oxides, the gap in r²SCAN with a U missed measured ones by 0.5 eV on average, and was about as often too wide as too narrow.", "r²SCAN+U can choose the wrong magnetic order, or give one to a crystal that really has none."], "structure": {"cell": {"a": 7.203, "b": 6.402, "c": 7.507}, "sites": [["Ni", "4a", 0, 0, 0], ["Fe", "4c", 0.1426, 0.25, 0.2924], ["P", "4c", 0.3699, 0.25, 0.8567], ["O", "4c", 0.0421, 0.25, 0.5268], ["O", "4c", 0.1923, 0.25, 0.9725], ["O", "4c", 0.3976, 0.25, 0.3535], ["O", "8d", 0.1327, 0.5568, 0.235]], "relaxed_in": "r²SCAN+U (U = 2.4 eV on Ni and 2.5 eV on Fe)", "starting_structure": "a measured one from the Crystallography Open Database"}, "values": {"is_altermagnet": true, "largest_spin_moment_within_a_sphere_μB": 3.9, "wave_type": "d", "mean_splitting_in_the_top_1_eV_of_filled_states_eV": 0.024, "mean_splitting_in_the_bottom_1_eV_of_empty_states_eV": 0.004, "largest_splitting_in_those_filled_states_eV": 0.233, "is_clearly_below_other_sorts_of_order": null, "best_other_order_less_best_altermagnet_meV_per_magnetic_atom": 5.6}, "ground_state": {"method": "r²SCAN+U", "program": "dft", "energy_above_hull_meV_per_atom": 0, "magnetic_order": "antiferromagnetic"}, "notes_on_the_results": {"notes": ["In the calculated order, spins are parallel out to 3.20 Å, and opposed in all of the Fe–Ni pairs at 3.41 Å and in all of the Fe–Fe pairs at 3.66 Å. The real crystal's pattern can be another.", "It is an altermagnet, of d-wave type. No translation or inversion takes one spin's atoms to the other's, but a twofold screw rotation does. So the two spins' bands are split, with a sign that changes across two surfaces through Γ. Of the orders that were searched, the best that isn't an altermagnet lies 9.8 meV per Ni or Fe atom higher. That compares the best order of each sort on the structure and k-points of the search's rougher runs, and so leaves out what each gains by relaxing. An order that alternates from cell to cell is no altermagnet. For each of the 7 distinct ways to double the cell, the one that is most like this order was also run, with no atom moved from this order's own relaxed structure. The lowest of those, which alternates across the (010) planes, lies 5.6 meV per Ni or Fe atom higher. The energy that is given for the best other order counts the lowest of the doubled cells too.", "The splittings leave out spin–orbit coupling, and are between each band and the same band of the other spin at its k-point. The largest splitting found in the top 1 eV of the filled states is 0.23 eV, between −0.66 and −0.43 eV from the valence top, at a point near k = (0.25, 0, 0.25). Bands are paired in order of energy, which understates a splitting where they cross. Here k is in the reciprocal axes of the conventional cell."]}, "run_times": {"this_property": ["r²SCAN+U single point, 8 runs (spin-polarised): from 19 s (32 atoms, 64 k-points) to 73 s (64 atoms, 32 k-points) on 16 vCPUs (AMD EPYC), summing to 7.0 min."]}}